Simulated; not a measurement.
{"material": "amorphous SiO₂/largely crystalline HfO₂ with an oxide layer of 50% Mg and 50% U", "family": "dipole layers between amorphous silica and largely crystalline hafnia", "design": {"dopant": "U", "codopant": "Mg", "share": 50}, "added_cations_1e14_per_cm2": {"Mg": 3.63, "U": 3.63}, "method": "Learned potentials made this structure. NEP89 quenched the two films, and PET-MAD relaxed them, and then, with every mass set to 25 u, melted the middle of the stack at 5000 K, held it at 3200 K for 4.5 ps, cooled it to 1400 K in 9 ps and then to 100 K, and relaxed it. r²SCAN at 500 eV (PAW, Γ point, dipole correction) then relaxed it for up to 12 steps, towards 0.12 eV/Å. Atoms tagged 0 stayed where the potentials put them, and those tagged 2 moved as one body. The undoped stacks' and crystalline oxides' values were calculated beforehand in the DFT code, with the same PAW files. A threshold shift is the vacuum step of a blank, which is the same stack with a layer of HfO₂, less this stack's.", "check_against_measurements": "This method missed its check: for six elements, differences between mean shifts were 0.32 V off, where 0.25 was allowed and predicting no change gives 0.44. That supports a large change's direction, and not its size. The other quantities are unchecked. No measured shift was compared for U.", "limits": "There is no silicon channel, gate metal or fixed charge, and the layer was put at the interface by hand. The potentials have no explicit long-range electrostatics. PET-MAD's energies favour large dipoles more than r²SCAN's do, so it probably exaggerates differences between layers. The slab's free faces can set its gap. The melt's height is fixed by an assumed volume for each oxide, which the added thickness mostly repeats.", "note": "This is one small glass. Its step scatters from glass to glass by 0.6 to 1.2 V, depending on the layer, so only the mean of many is a prediction. A state's shares are as the DFT code divides it among the atoms, and another division would give other shares.", "zero_of_the_shifts": "The blank only adds HfO₂ to HfO₂, which should shift nothing, yet its vacuum step lies 0.26 ± 0.05 V from that of the stack with no layer, for an unknown cause. So the zero of these shifts is unsure by about that much, and those from the blank were mostly more negative than the measured ones.", "threshold_shift_of_all_cells_V": {"mean": -0.366, "standard_error": 0.068, "cells": 126, "mean_from_the_stack_with_no_layer": -0.092}, "r2SCAN": {"vacuum_step_hafnia_less_silica_eV": 1.184, "slab_gap_eV": 0.712, "highest_filled_state_shares": {"Si": 0.0, "O": 0.94, "Hf": 0.05, "U": 0.0, "Mg": 0.0}, "lowest_empty_state_shares": {"Si": 0.0, "O": 0.1, "Hf": 0.0, "U": 0.89, "Mg": 0.0}, "threshold_shift_V": -1.58, "largest_force_left_eV_per_angstrom": 0.119, "dopants": {"Mg": {"effective_coordination_number": 4.13, "oxygen_bond_angstrom": 1.992, "share_of_its_oxygens_on_Si": 0.41, "share_of_its_oxygens_on_Hf": 0.47}, "U": {"effective_coordination_number": 4.17, "oxygen_bond_angstrom": 2.008, "share_of_its_oxygens_on_Si": 0.33, "share_of_its_oxygens_on_Hf": 0.56}}, "Si_O_Si_bridges": 41, "oxygens_on_one_Si": 15, "O_O_bonds": 0}, "structure_from_the_learned_potentials": {"cell_angstrom": [10.5, 10.5, 30.0], "elements": "Si O O Si Si Si Si O O Si Si O Si O O O O O O Si O O Si O O O O Si O Si O Si O O O O O O Si O O O Si O Si O Si Si O Si O Si Si O O Si O O O O O O O Si O Si O O O O O O O O O O Hf O O O O O O Hf Hf O Hf Hf Hf Hf O Hf O O Hf Hf Hf O O O O O O Hf Hf O O O O O O O Hf O O Hf O O O O O Hf O Hf O O O O O O O Hf O Hf O Hf Hf O O O Hf O Hf Hf O U O O O O U O U O O O Mg O O Mg O O Mg Mg O U O O", "tags": "111001111100101010001101100110101000101010111000011100101001101101110101111211211211111112111211211121221121112122111221211122121221121121112211111111111111111111111111", "positions_angstrom": [[5.432, 8.27, 12.998], [3.052, 2.574, 10.364], [4.271, 9.622, 9.561], [3.596, 3.694, 6.473], [5.059, 10.08, 8.293], [6.648, 1.716, 11.45], [5.9, 4.28, 12.825], [0.505, 1.581, 11.158], [8.219, 1.208, 11.315], [4.26, 10.052, 11.099], [6.963, 6.134, 8.06], [6.933, 4.547, 8.351], [9.707, 0.556, 11.034], [4.485, 0.013, 5.082], [2.066, 5.85, 13.562], [4.47, 0.942, 7.597], [4.566, 7.08, 13.715], [0.477, 1.61, 7.74], [4.698, 9.013, 7.145], [1.615, 8.083, 6.932], [2.934, 0.77, 15.185], [10.295, 5.909, 9.195], [4.222, 6.594, 6.426], [8.795, 3.957, 10.142], [6.371, 2.724, 10.2], [10.227, 4.294, 7.082], [6.672, 10.283, 8.459], [9.941, 9.662, 13.865], [0.894, 0.007, 13.929], [5.058, 1.201, 6.08], [1.686, 0.759, 17.758], [3.952, 9.093, 5.681], [9.869, 10.454, 9.534], [4.401, 7.62, 5.145], [2.312, 8.982, 5.723], [0.42, 6.954, 6.859], [10.387, 6.808, 17.532], [8.428, 6.353, 7.358], [3.014, 3.848, 9.33], [5.656, 6.439, 7.168], [0.856, 2.564, 14.677], [4.059, 3.789, 8.02], [2.136, 1.652, 11.347], [2.38, 2.15, 12.87], [7.524, 3.385, 9.283], [4.502, 2.638, 5.629], [7.608, 0.792, 7.56], [0.862, 3.185, 7.557], [8.03, 2.126, 8.432], [7.256, 6.553, 11.14], [10.012, 9.281, 15.617], [9.83, 5.138, 10.558], [9.959, 5.845, 7.598], [2.048, 3.235, 6.457], [9.91, 9.771, 12.015], [10.395, 0.1, 7.994], [6.923, 6.846, 9.557], [1.39, 3.783, 8.984], [3.802, 5.15, 5.824], [2.794, 0.175, 11.336], [6.317, 2.691, 12.713], [8.996, 0.065, 7.131], [3.928, 8.718, 15.978], [1.807, 1.337, 14.199], [0.916, 9.347, 7.733], [7.17, 7.504, 16.813], [5.532, 0.525, 11.384], [6.742, 7.707, 12.145], [6.688, 1.162, 6.244], [3.328, 5.261, 10.043], [2.917, 7.122, 7.341], [6.672, 5.138, 11.643], [1.263, 3.938, 20.289], [9.401, 4.327, 17.722], [9.455, 9.784, 20.224], [6.775, 0.311, 24.918], [10.195, 3.199, 16.246], [9.365, 2.297, 19.977], [8.705, 6.087, 23.277], [2.392, 8.756, 18.207], [7.53, 0.108, 18.142], [9.969, 4.047, 22.536], [9.576, 1.291, 16.79], [5.716, 1.731, 17.875], [7.929, 0.162, 15.937], [4.919, 7.788, 19.128], [3.072, 1.034, 19.364], [5.887, 6.228, 20.058], [0.304, 2.447, 21.545], [5.303, 5.887, 23.787], [3.944, 10.329, 20.889], [5.662, 2.341, 21.774], [6.688, 8.276, 20.853], [3.616, 9.478, 23.745], [5.708, 9.858, 20.054], [10.4, 5.957, 21.88], [7.642, 7.665, 22.571], [4.024, 5.473, 20.217], [4.321, 8.591, 11.801], [6.502, 3.993, 20.617], [6.688, 4.888, 24.761], [2.636, 5.882, 17.924], [0.408, 7.588, 23.041], [5.535, 9.93, 23.727], [2.995, 7.235, 19.494], [7.778, 7.712, 18.302], [7.449, 2.754, 22.828], [7.427, 2.804, 17.887], [9.232, 7.603, 21.195], [6.262, 6.154, 22.041], [2.027, 2.55, 22.662], [1.31, 3.667, 17.338], [2.78, 0.622, 22.49], [6.101, 7.958, 23.897], [5.775, 6.648, 16.552], [10.152, 6.911, 15.488], [3.312, 7.839, 21.335], [6.421, 0.343, 22.11], [4.661, 4.174, 22.764], [6.857, 5.3, 18.452], [3.549, 6.618, 24.289], [3.02, 4.183, 21.614], [8.178, 6.475, 15.97], [9.583, 7.844, 19.165], [8.584, 9.344, 23.189], [9.928, 0.879, 22.632], [1.595, 7.716, 15.675], [8.94, 2.474, 24.867], [10.413, 5.028, 15.043], [1.876, 5.713, 22.255], [4.496, 1.364, 23.314], [8.082, 3.903, 19.457], [10.29, 9.439, 18.056], [8.218, 1.003, 23.748], [3.797, 2.428, 20.804], [10.196, 9.367, 22.076], [8.342, 4.13, 23.962], [6.146, 1.409, 19.921], [1.466, 0.922, 20.656], [3.852, 2.454, 18.228], [2.499, 7.746, 23.045], [1.494, 9.677, 22.793], [0.624, 5.11, 18.635], [9.278, 0.658, 18.77], [6.29, 4.796, 14.289], [3.677, 6.871, 15.814], [8.273, 3.345, 15.388], [8.92, 6.427, 11.248], [0.444, 4.762, 11.633], [6.133, 1.016, 15.985], [1.419, 9.622, 16.723], [9.403, 5.388, 20.002], [3.006, 6.12, 11.935], [9.988, 7.975, 13.652], [7.139, 8.874, 16.017], [4.644, 0.0, 18.382], [3.252, 4.007, 17.274], [3.49, 5.071, 15.564], [8.644, 0.124, 14.075], [4.715, 10.427, 15.215], [1.702, 7.397, 11.336], [5.311, 3.604, 16.67], [0.848, 4.237, 13.511], [10.327, 7.847, 11.749], [5.655, 9.585, 13.801], [6.99, 4.496, 16.308], [4.311, 4.593, 12.494], [0.918, 6.904, 19.93]]}, "structure_after_r2SCAN": {"cell_angstrom": [10.5, 10.5, 30.0], "elements": "Si O O Si Si Si Si O O Si Si O Si O O O O O O Si O O Si O O O O Si O Si O Si O O O O O O Si O O O Si O Si O Si Si O Si O Si Si O O Si O O O O O O O Si O Si O O O O O O O O O O Hf O O O O O O Hf Hf O Hf Hf Hf Hf O Hf O O Hf Hf Hf O O O O O O Hf Hf O O O O O O O Hf O O Hf O O O O O Hf O Hf O O O O O O O Hf O Hf O Hf Hf O O O Hf O Hf Hf O U O O O O U O U O O O Mg O O Mg O O Mg Mg O U O O", "tags": "111001111100101010001101100110101000101010111000011100101001101101110101111211211211111112111211211121221121112122111221211122121221121121112211111111111111111111111111", "positions_angstrom": [[5.564, 8.372, 13.08], [3.077, 2.496, 10.31], [4.304, 9.666, 9.596], [3.596, 3.694, 6.473], [5.059, 10.08, 8.293], [6.743, 1.76, 11.498], [6.105, 4.345, 12.942], [0.576, 1.558, 11.171], [8.297, 1.22, 11.343], [4.354, 10.094, 11.141], [6.963, 6.134, 8.06], [6.933, 4.547, 8.351], [9.775, 0.54, 11.063], [4.485, 0.013, 5.082], [2.201, 5.729, 13.48], [4.47, 0.942, 7.597], [4.686, 7.216, 13.841], [0.477, 1.61, 7.74], [4.698, 9.013, 7.145], [1.615, 8.083, 6.932], [3.057, 0.932, 15.237], [10.324, 5.927, 9.183], [4.222, 6.594, 6.426], [8.808, 4.008, 10.107], [6.425, 2.757, 10.249], [10.227, 4.294, 7.082], [6.672, 10.283, 8.459], [10.111, 9.755, 13.957], [1.047, 0.11, 13.933], [5.058, 1.201, 6.08], [1.908, 0.935, 17.898], [3.952, 9.093, 5.681], [9.9, 10.456, 9.546], [4.401, 7.62, 5.145], [2.312, 8.982, 5.723], [0.42, 6.954, 6.859], [10.59, 7.005, 17.661], [8.428, 6.353, 7.358], [3.015, 3.821, 9.35], [5.656, 6.439, 7.168], [0.958, 2.664, 14.728], [4.059, 3.789, 8.02], [2.196, 1.641, 11.377], [2.454, 2.23, 12.865], [7.543, 3.398, 9.283], [4.502, 2.638, 5.629], [7.608, 0.792, 7.56], [0.862, 3.185, 7.557], [8.03, 2.126, 8.432], [7.331, 6.622, 11.165], [10.246, 9.41, 15.722], [9.834, 5.182, 10.553], [9.959, 5.845, 7.598], [2.048, 3.235, 6.457], [9.997, 9.781, 12.071], [10.395, 0.1, 7.994], [6.918, 6.837, 9.577], [1.39, 3.783, 8.984], [3.802, 5.15, 5.824], [2.884, 0.173, 11.441], [6.478, 2.749, 12.771], [8.996, 0.065, 7.131], [4.117, 8.996, 16.16], [1.921, 1.454, 14.231], [0.916, 9.347, 7.733], [7.388, 7.728, 16.926], [5.613, 0.58, 11.419], [6.837, 7.771, 12.187], [6.688, 1.162, 6.244], [3.32, 5.171, 10.178], [2.917, 7.122, 7.341], [6.822, 5.199, 11.725], [1.421, 4.174, 20.429], [9.594, 4.511, 17.836], [9.7, 10.003, 20.341], [6.925, 0.554, 25.068], [10.44, 3.385, 16.377], [9.525, 2.519, 20.11], [8.855, 6.33, 23.428], [2.532, 8.886, 18.284], [7.744, 0.351, 18.238], [10.119, 4.29, 22.686], [9.829, 1.47, 16.921], [5.883, 1.926, 18.005], [8.115, 0.401, 16.061], [5.074, 7.968, 19.236], [3.251, 1.314, 19.537], [6.066, 6.428, 20.214], [0.443, 2.686, 21.716], [5.453, 6.13, 23.937], [4.086, 10.593, 21.04], [5.815, 2.593, 21.945], [6.851, 8.512, 20.978], [3.766, 9.722, 23.896], [5.863, 10.109, 20.246], [10.544, 6.199, 22.051], [7.792, 7.908, 22.722], [4.191, 5.696, 20.38], [4.473, 8.633, 11.841], [6.688, 4.278, 20.725], [6.838, 5.132, 24.911], [2.869, 6.102, 18.051], [0.558, 7.831, 23.192], [5.685, 10.173, 23.877], [3.188, 7.427, 19.683], [7.989, 7.944, 18.416], [7.599, 2.997, 22.978], [7.596, 3.019, 18.001], [9.388, 7.838, 21.337], [6.416, 6.398, 22.184], [2.177, 2.793, 22.812], [1.527, 3.882, 17.462], [2.93, 0.865, 22.64], [6.251, 8.201, 24.048], [5.982, 6.884, 16.664], [10.377, 7.044, 15.641], [3.51, 8.086, 21.496], [6.571, 0.586, 22.26], [4.811, 4.417, 22.914], [7.061, 5.522, 18.529], [3.699, 6.862, 24.44], [3.16, 4.417, 21.8], [8.385, 6.692, 16.088], [9.776, 8.057, 19.318], [8.734, 9.588, 23.339], [10.078, 1.122, 22.783], [1.834, 7.866, 15.787], [9.09, 2.717, 25.017], [10.59, 5.163, 15.142], [2.026, 5.956, 22.405], [4.646, 1.608, 23.464], [8.271, 4.123, 19.589], [10.484, 9.648, 18.154], [8.367, 1.246, 23.898], [3.964, 2.689, 20.953], [10.351, 9.605, 22.242], [8.492, 4.373, 24.113], [6.326, 1.654, 20.058], [1.628, 1.198, 20.787], [4.051, 2.698, 18.357], [2.649, 7.989, 23.195], [1.644, 9.92, 22.944], [0.808, 5.312, 18.785], [9.478, 0.878, 18.907], [6.515, 4.858, 14.396], [3.886, 7.143, 16.071], [8.472, 3.459, 15.554], [8.991, 6.533, 11.217], [0.363, 4.778, 11.678], [6.299, 1.215, 16.092], [1.591, 9.825, 16.851], [9.566, 5.631, 20.113], [3.295, 6.229, 12.033], [10.179, 8.068, 13.778], [7.35, 9.103, 16.133], [4.816, 0.235, 18.555], [3.467, 4.238, 17.38], [3.648, 5.38, 15.689], [8.829, 0.228, 14.193], [4.892, 10.641, 15.253], [1.884, 7.381, 11.469], [5.499, 3.845, 16.761], [0.833, 4.301, 13.515], [10.466, 7.839, 11.882], [5.785, 9.709, 13.847], [7.228, 4.665, 16.467], [4.514, 4.677, 12.604], [1.095, 7.115, 20.05]]}, "run_times": ["melt and quench of 2 cells with the learned potential PET-MAD, 64 runs (168 atoms): 2,465 to 4,937 s each on 4 vCPUs (AMD EPYC, Intel Xeon).", "r²SCAN relaxation, 128 runs (168 atoms): 427 to 2,432 s each on 16 vCPUs (AMD EPYC, Intel Xeon).", "HSE06 single point, 4 runs (168 atoms): 837 to 1,033 s each on 16 vCPUs (AMD EPYC)."]}